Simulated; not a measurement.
{"material": "Pm-3m HfIr₃(111) on P4₂/mnm MoO₂(100)", "family": "joints between two conductors", "design": {"substrate": "MoO2 P4_2/mnm", "film": "HfIr3", "fit": 1}, "method": "One abrupt interface between two stoichiometric slabs in vacuum, at 0 K, with the film strained to the substrate. Indices are on the axes of each space group's standard setting. Each crystal was relaxed beforehand in r²SCAN+rVV10 in VASP. The learned potential PET-MAD ranked its faces and endings, and with D3 chose the arrangement, and but for magnetic metals and some other magnets set the film's thinning and inner displacements and each slab's far face, which DFT holds as they are. r²SCAN+rVV10 in our DFT code (PAW, 480 eV, dipole correction) relaxed up to 6 Å on each side of the interface, and the same atoms of each slab alone, for up to three pairs of endings. The values are those of the pair with the highest work of separation less the cost of its two cuts, which is the potential's less what the bare slabs gain in DFT.", "check_against_measurements": {"summary": "The works were compared with published values for 30 pairs. The 6 pairs of solid elements, whose values rest on estimated surface energies, were 0.27 J/m² off (root mean square), but the 24 of a metal on a carbide, nitride or boride, mostly measured as liquid drops and then raised by 28% (the median by which the solid metals' calculated surface energies exceed their liquids' measured surface tensions), were 1.3 J/m² too high on average, and their differences hardly beat predicting none (1.15 against 1.26 J/m²). The work functions of 41 faces, nearly all of elements, were 0.31 eV off, and 0.11 eV too low on average. Works between other compounds, and the distance, are unchecked. About a fifth of the library was added after this comparison: most of its magnets, ordered alloys and semimetals, every crystal of over 24 atoms, and those with Pr, Nd or a noble gas.", "properties": {"work of separation": {"bar": "missed, with an error in a change of 1.18 J/m², against a bar of 0.45 and 1.44 for predicting no change", "least_change_taken_as_resolved": "1.45 J/m²"}, "contact potential": {"bar": "missed, with an error in a change of 0.41 eV, against a bar of 0.30 and 0.82 for predicting no change", "least_change_taken_as_resolved": "0.45 eV"}}}, "warnings": ["MoO₂ is taken to have no magnetic order, and so has no spin here, whether or not r²SCAN would give it a moment.", "Nothing tests how far the two crystals would react in time, or whether this interface could be grown. Other faces, endings or oxygen contents can give very different values."], "substrate": {"formula": "MoO2", "space_group": "P4_2/mnm", "lattice_lengths_A": [4.912, 4.912, 2.706], "face": "(100)", "cells_in_the_ending": 1, "outer_planes_before_relaxing": "O, Mo at 1.1 Å, O at 2.1 Å, O at 2.5 Å", "on_the_relaxed_bare_face": "each element's outermost atom lies at a depth of 0.0 Å for O and 1.3 Å for Mo", "bare_work_function_eV": 6.27}, "film": {"formula": "HfIr3", "space_group": "Pm-3m", "lattice_lengths_A": [3.926, 3.926, 3.926], "face": "(111)", "cells_in_the_ending": 1, "outer_planes_before_relaxing": "HfIr₃, HfIr₃ at 2.3 Å", "on_the_relaxed_bare_face": "each element's outermost atom lies at a depth of 0.0 Å for Hf and 0.1 Å for Ir", "note": "The lattice lengths are the unstrained crystal's, and the bare levels the strained film's.", "bare_work_function_eV": 4.93}, "fit": "1 cell of HfIr₃(111) on 2 of MoO₂(100), with [1-10] along [001], in 26.6 Å² and 54 atoms; the film is strained by +2.2% and −2.5% in the plane and +0.3% along its normal", "values": {"work_of_separation_J_per_m2": 2.83, "shortest_distance_across_A": 2.11, "contact_potential_eV": -1.34}, "standard_errors": {}, "definitions": {"work_of_separation_J_per_m2": "The energy to part the interface into two relaxed slabs, with the film still strained.", "shortest_distance_across_A": "The shortest distance between an atom of the substrate and one of the film.", "contact_potential_eV": "The film's work function less the substrate's, on the bare faces that join."}, "search": ["the learned potential PET-MAD, with D3's dispersion, relaxed 32 placings, and has a work of separation of 2.56 J/m² for this one", "MoO₂ ends, before relaxing and in one cell of its face, in O, Mo at 1.1 Å, O at 2.1 Å, O at 2.5 Å", "HfIr₃ ends, before relaxing and in one cell of its face, in HfIr₃, HfIr₃ at 2.3 Å"], "other_endings": [], "bonding": "shortest distance across 2.11 Å (Ir–O, the film's atom first); contacts within 1.17 times their covalent radii and 0.7 Å of both atoms' shortest: Ir–O 11.3 per nm² at 2.11–2.28 Å, Hf–O 7.5 per nm² at 2.20–2.24 Å, Ir–Mo 15.0 per nm² at 2.63–2.73 Å", "structure": {"cell_A": [[-5.411, 0.0, 0.0], [-2.706, -4.912, 0.0], [0.0, 0.0, 38.4]], "symbols": "O Mo O O Mo O O Mo O O Mo O O Mo O O Mo O O Mo O O Mo O O Mo O O Mo O Hf Ir Ir Ir Hf Ir Ir Ir Hf Ir Ir Ir Hf Ir Ir Ir Hf Ir Ir Ir Hf Ir Ir Ir", "substrate_atoms": 30, "positions_from_the_learned_potential_A": [[-4.06, -4.74, 6.84], [-5.42, -4.89, 8.18], [-4.06, -1.14, 9.05], [-5.41, -3.51, 9.42], [-4.06, -2.47, 10.6], [-5.41, -1.38, 11.6], [-4.06, -3.84, 11.92], [-2.71, 0.0, 13.01], [-4.03, -1.11, 14.03], [-5.41, -3.51, 14.48], [-3.93, -2.46, 15.45], [-5.38, -1.39, 16.39], [-4.03, -3.83, 17.01], [-5.51, -4.89, 17.91], [-4.03, -1.5, 18.76], [-6.77, -4.74, 6.84], [-2.71, -4.89, 8.18], [-1.35, -1.14, 9.05], [-2.71, -3.51, 9.42], [-6.77, -2.47, 10.6], [-2.71, -1.38, 11.6], [-6.76, -3.84, 11.92], [0.0, 0.0, 13.01], [-1.38, -1.09, 14.03], [-2.7, -3.6, 14.4], [-1.48, -2.42, 15.44], [-2.73, -1.24, 16.46], [-6.81, -3.73, 16.95], [-5.31, -0.11, 17.88], [-1.39, -1.38, 18.67], [-5.37, -4.31, 31.54], [-1.3, -1.85, 31.56], [-4.02, -1.86, 31.56], [-2.67, -4.32, 31.56], [-5.37, -0.99, 29.35], [-4.02, -3.45, 29.34], [-6.72, -3.45, 29.34], [-2.67, -0.99, 29.34], [-2.67, -2.6, 27.07], [-4.02, -0.14, 27.07], [-1.31, -0.14, 27.07], [-5.37, -2.6, 27.07], [-5.37, -4.2, 24.77], [-1.32, -1.76, 24.81], [-4.01, -1.76, 24.81], [-2.67, -4.2, 24.79], [-5.39, -0.92, 22.61], [-4.0, -3.38, 22.47], [-6.74, -3.38, 22.47], [-2.67, -0.97, 22.49], [-2.64, -2.48, 20.12], [-6.71, -4.86, 20.27], [-4.02, -4.85, 20.22], [-5.36, -2.52, 20.39]], "relaxed_positions_A": [[-4.06, -4.74, 6.84], [-5.42, -4.89, 8.18], [-4.06, -1.14, 9.05], [-5.41, -3.51, 9.42], [-4.06, -2.47, 10.6], [-5.41, -1.38, 11.6], [-4.06, -3.84, 11.92], [-2.71, 0.0, 13.01], [-4.04, -1.11, 14.03], [-5.42, -3.5, 14.47], [-3.93, -2.46, 15.46], [-5.4, -1.4, 16.4], [-4.01, -3.83, 16.99], [-5.5, -4.88, 17.91], [-4.01, -1.51, 18.75], [-6.77, -4.74, 6.84], [-2.71, -4.89, 8.18], [-1.35, -1.14, 9.05], [-2.71, -3.51, 9.42], [-6.77, -2.47, 10.6], [-2.71, -1.38, 11.6], [-6.76, -3.84, 11.92], [0.0, 0.0, 13.01], [-1.38, -1.09, 14.03], [-2.7, -3.59, 14.4], [-1.49, -2.41, 15.44], [-2.74, -1.2, 16.44], [-6.81, -3.72, 16.95], [-5.3, -0.09, 17.86], [-1.39, -1.35, 18.65], [-5.36, -4.29, 31.52], [-1.29, -1.84, 31.54], [-4.0, -1.84, 31.54], [-2.65, -4.3, 31.54], [-5.36, -0.97, 29.33], [-4.0, -3.43, 29.32], [-6.71, -3.43, 29.32], [-2.65, -0.97, 29.32], [-2.65, -2.58, 27.05], [-4.0, -0.13, 27.05], [-1.3, -0.13, 27.05], [-5.36, -2.58, 27.05], [-5.36, -4.17, 24.77], [-1.3, -1.72, 24.79], [-4.0, -1.72, 24.79], [-2.65, -4.17, 24.77], [-5.36, -0.88, 22.59], [-3.99, -3.34, 22.46], [-6.71, -3.33, 22.47], [-2.66, -0.91, 22.48], [-2.62, -2.45, 20.17], [-6.69, -4.82, 20.25], [-4.0, -4.83, 20.2], [-5.33, -2.46, 20.35]], "largest_force_eV_per_A": 0.023}, "run_times": ["structure search with the learned potential PET-MAD and D3 (54 atoms): 140 s on 16 vCPUs (AMD EPYC).", "r²SCAN+rVV10 relaxation of a slab in our DFT code, 3 runs (24 to 54 atoms): 73 to 181 s each on 16 vCPUs (Intel Xeon).", "r²SCAN+rVV10 single point of a slab in our DFT code, 3 runs (24 to 54 atoms): 28 to 219 s each on 16 vCPUs (AMD EPYC, Intel Xeon)."]}